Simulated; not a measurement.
{"formula": "HfTiGaC", "space_group": "P-3m1", "property": "relaxed structure and formation energy", "method": {"name": "r²SCAN", "program": "dft", "known_error": "On alloys and other crystals with few anions or none in our tests, it missed measured formation enthalpies by 0.05 eV per atom and volumes by 1.5% on average. Its competing phases and elements may have used any of our builds. Put on one zero, their energies agreed within 0.13 meV per atom in nine of ten, but about one magnetic run in fifty ended in another state."}, "notes": ["A learned potential took the relaxation's first steps, and DFT finished it. No distortion of lower symmetry was looked for, except any that an order of spins or orbitals brings, so the crystal may be unstable against one.", "The values with spin–orbit coupling rest on a further run, with no atom moved. All the others leave it out.", "The hull is built from a list of measured and predicted phases of these elements, in the same method. Most of those were relaxed by a learned potential and then loosely by DFT, which in a few left the potential's cell as it was.", "In our tests the cohesive energies of 22 transition metals missed by 0.4 eV per atom on average, and a compound carries its elements' errors in proportion.", "The states at the Fermi level are averaged over about 0.1 eV.", "A label such as C1 counts that element's sites, in the structure's order.", "Our list of phases has no other structure of this formula, so none was compared."], "structure": {"cell": {"a": 3.184, "c": 13.631}, "sites": [["Hf", "2d", "1/3", "2/3", 0.0932], ["Ti", "2d", "1/3", "2/3", 0.4183], ["Ga", "2d", "1/3", "2/3", 0.7394], ["C", "1a", 0, 0, 0], ["C", "1b", 0, 0, 0.5]], "relaxed_in": "r²SCAN", "before_relaxation": {"source": "a calculated one, made by putting other elements into a structure from the Materials Project or the Crystallography Open Database and relaxing it with the learned potential PET-OMat", "space_group": "P-3m1", "cell": {"a": 3.194, "c": 13.766}, "sites": [["Hf", "2d", "1/3", "2/3", 0.0923], ["Ti", "2d", "1/3", "2/3", 0.4191], ["Ga", "2d", "1/3", "2/3", 0.7394], ["C", "1a", 0, 0, 0], ["C", "1b", 0, 0, 0.5]]}}, "values": {"formation_energy_eV_per_atom": -0.816, "energy_above_hull_meV_per_atom": 44, "cohesive_energy_eV_per_atom": 6.19, "band_gap_eV": 0.0, "states_at_fermi_level_per_eV_per_atom": 0.3, "unenhanced_sommerfeld_coefficient_mJ_per_K2_per_mol_of_atoms": 0.7, "density_g_per_cm3": 8.55, "volume_Å3_per_atom": 14.96, "magnetic_order": "none", "formation_energy_with_spin_orbit_eV_per_atom": -0.818, "band_gap_with_spin_orbit_eV": 0.0, "states_at_fermi_level_with_spin_orbit_per_eV_per_atom": 0.29, "dimensions_of_bonding": 3, "is_polar": false, "nearest_neighbours_Å": {"Ti–C": 2.15, "Hf–C": 2.23, "Ti–Ga": 2.83}, "neighbours": {"Hf": "3 C at 2.23 Å, 3 Ga at 2.93 Å and 9 Hf (3 at 3.14 and 6 at 3.18 Å)", "Ti": "3 C at 2.15 Å, 3 Ga at 2.83 Å and 9 Ti (3 at 2.89 and 6 at 3.18 Å)", "Ga": "3 Ti at 2.83 Å, 3 Hf at 2.93 Å and 6 Ga at 3.18 Å [anticuboctahedron]", "C1": "6 Hf at 2.23 Å [CHf₆ octahedron]", "C2": "6 Ti at 2.15 Å [CTi₆ octahedron, angles 84 to 96°]"}, "lowest_mixture_of_other_formulas": [{"formula": "Hf2Ti4Ga3C3", "space_group": "C2/c", "share_of_atoms": 0.75, "formation_energy_eV_per_atom": -0.858, "structure_is_from": "OQMD"}, {"formula": "Hf3GaC2", "space_group": "P6_3/mmc", "share_of_atoms": 0.188, "formation_energy_eV_per_atom": -0.954, "structure_is_from": "Alexandria"}, {"formula": "HfGa", "space_group": "I4_1/amd", "share_of_atoms": 0.062, "formation_energy_eV_per_atom": -0.604, "structure_is_by_analogy": true}], "energy_above_that_mixture_meV_per_atom": 44}, "notes_on_the_results": {"notes": ["Through its 3 C, Hf shares edges with 3 Hf, and corners with 9 Hf (Hf–C–Hf 91 to 180°). Through its 3 C, Ti shares edges with 3 Ti, and corners with 9 Ti (Ti–C–Ti 96 to 180°). That count leaves out Ga.", "The formation energy is relative to hcp Hf, ω-Ti (lower in r²SCAN than its usual form), α-Ga and graphite.", "The HfGa in the mixture lies 29 meV per atom below a measured form, which is in space group Pbcm (COD 1522450).", "No lower state came from starting with parallel or opposed spins.", "Its electrons could fill whole bands, but these overlap the next by at least 1.99 eV."]}, "run_times": {"relaxation_and_ground_state": ["r²SCAN single point, 8 runs: from 8 s (8 atoms, 288 k-points, light settings) to 34 s (8 atoms, 288 k-points, spin-polarised, light settings) on 4 vCPUs (Intel Xeon), summing to 2.3 min.", "r²SCAN single point, 2 runs (16 atoms, 144 k-points, spin-polarised, light settings): 13 to 25 s each on 16 vCPUs (Intel Xeon).", "r²SCAN relaxation (8 atoms, 432 k-points, 6 steps): 16 s on 16 vCPUs (Intel Xeon).", "r²SCAN single point with band energies (8 atoms, 432 k-points, bands at 192 k-points): 4 s on 16 vCPUs (AMD EPYC).", "r²SCAN single point with density of states (8 atoms, 225 k-points, 1,800-point k-mesh for the density of states): 18 s on 4 vCPUs (Intel Xeon).", "r²SCAN+SOC single point with density of states (8 atoms, 225 k-points, 1,800-point k-mesh for the density of states): 26 s on 16 vCPUs (Intel Xeon).", "Together these used 33 vCPU-minutes."]}}